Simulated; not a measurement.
{"formula": "Ba2CaWN4", "space_group": "Pmmn", "property": "orbital make-up of the electronic states", "method": {"name": "r²SCAN, with Löwdin's projections of the states", "program": "our DFT code", "known_error": "In our tests on 61 crystals, our DFT code and VASP agreed within 0.05 eV on a centre and 1 point on a share nine times in ten, but another choice of orbitals often changes a share by 10 to 60% of itself, and typically moves a centre by 0.1 eV, or by 0.3 for an early metal's d and 0.7 for a metal's p."}, "notes": ["Our DFT code projects the states on free atoms' orbitals, made orthogonal by Löwdin's method, and our own script averages over energy, so counts and shares are approximate.", "A shell's centre is the mean energy of the middle 80% of its filled states, over all its element's atoms, and its marks are the means around their 10% and 90% points. Its count includes its share of the bonds, so a formally empty shell has one too.", "What a shell has below the lowest energy that is counted, as in the 2s bands of N, O and F, is left out, so its count can be short.", "Energies are from the valence-band top, and states are counted down to −12 eV, or −17 for Ba 5p. A shell may have gaps between its marks, so its centre is a mean and needn't be a level. Weight in a distant band can pull a mark far out, and the centre too.", "The shares of the highest filled and the lowest empty state are means over any states that are degenerate with them. Those within 0.3 eV can differ, since a flatter band nearby can outweigh that state.", "The empty d shells of Ba and Ca are projected on for the shares, and not for the counts.", "The d shells of Ba and Ca are wide enough to take in part of the neighbours' states, so their weight in the filled states can be too high.", "These states are calculated without spin–orbit coupling, which would split Ba 5p and W 5d.", "The remaining notes are on the crystal's structure and ground state.", "The gap in r²SCAN is typically 20 to 30% too narrow, by our tests."], "caution": "Some of these results are doubtful; see the notes after them.", "values": {"filled_shells": {"Ba 5p": {"electrons_per_atom": 5.9, "centre_eV": -12.21, "lower_mark_eV": -13.6, "upper_mark_eV": -11.3}, "W 5d": {"electrons_per_atom": 3.7, "centre_eV": -3.34, "lower_mark_eV": -5.1, "upper_mark_eV": -3.0}, "N 2p": {"electrons_per_atom": 4.4, "centre_eV": -1.99, "lower_mark_eV": -3.5, "upper_mark_eV": -0.6}}, "shares_within_0.3_eV_of_the_valence_band_top_percent": {"N 2p": 91, "Ba 5d": 3, "Ca 3d": 1, "the rest": 4}, "shares_within_0.3_eV_of_the_conduction_band_bottom_percent": {"Ba 5d": 34, "W 5d": 7, "Ca 3d": 5, "N 2p": 3, "the rest": 51}, "shares_of_the_highest_filled_state_percent": {"N 2p": 91, "Ba 5d": 4, "Ca 3d": 1, "the rest": 4}, "shares_of_the_lowest_empty_state_percent": {"Ba 5d": 31, "Ca 3d": 4, "W 5d": 2, "N 2p": 1, "the rest": 61}}, "structure": {"origin_choice": 2, "cell": {"a": 6.203, "b": 7.76, "c": 6.457}, "sites": [["Ba", "4e", 0.25, 0.0031, 0.2346], ["Ca", "2a", 0.25, 0.25, 0.7723], ["W", "2b", 0.25, 0.75, 0.7974], ["N", "4e", 0.25, 0.5437, 0.6465], ["N", "4f", 0.5109, 0.25, 0.0248]], "relaxed_in": "r²SCAN", "starting_structure": "a calculated one from the Alexandria database"}, "ground_state": {"method": "r²SCAN", "program": "our DFT code", "energy_above_hull_meV_per_atom": 63, "magnetic_order": "none"}, "notes_on_the_results": {"notes": ["The highest energy at which Ba 5p holds most of the states is −11.28 eV, and the next band begins 7.40 eV above that.", "The rest of the states lies in shells that aren't named, such as most elements' outer s, or in no orbital, as between the atoms. At the conduction-band bottom it is so large that the named shells are a poor description. Most metals' empty p shells aren't projected on, so their neighbours' counts and shares take in part of that weight.", "The remaining notes are on the crystal's structure and ground state.", "The crystal lies 63 meV per atom above another structure of this formula, one built by analogy with a form of Ba₂CaMoN₄, in space group Pbca.", "Another structure of this formula, a measured one (COD 8101305) in space group Fddd, lies 52 meV per atom below the crystal."]}, "run_times": {"this_property": ["Our DFT code, r²SCAN single point with density of states, 2 runs (16 atoms, 4×4×4 k-mesh, 567-point k-mesh for the density of states): 24 to 29 s each on 16 vCPUs (AMD EPYC).", "Of these, the runs added for the analysis of the shells (methods run: r²SCAN) used 6.4 vCPU-minutes.", "Of these, the runs added for the analysis of the band edges (methods run: r²SCAN) used 7.7 vCPU-minutes.", "A calculation may also rest on runs that weren't added for it."]}}